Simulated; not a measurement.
{"formula": "TiTaN", "space_group": "Pnma", "property": "surface energy and work function", "of": {"face": "(1 1 0)", "termination": "Ta, with TiN at 0.53 Å beneath it as cut"}, "method": {"name": "r²SCAN on a slab", "program": "dft", "known_error": "In our r²SCAN tests, work functions were 0.2 eV too low on average and up to 0.7 (37 faces of 16 crystals), and five elements' mean surface energies within 21% of measurement; compounds' are untested."}, "notes": ["The surface stress is rough: in our test on one face of a metal, it went from 0.8 to 1.9 N/m with the mesh and the thickness.", "The cut breaks 26.9 Ti–Ta (2.98 to 3.08 Å), 10.8 Ta–Ta (2.74 to 3.39 Å), 10.8 Ti–N (2.21 Å) and 10.8 Ti–Ti (3.02 Å) bonds per nm², for the two new faces together.", "The slab is bare and stoichiometric. A learned potential (PET-OMat) chose its cut and starting positions, from which r²SCAN relaxed it. A reconstruction may have been missed, and no other thickness was tried.", "The values leave out spin–orbit coupling."], "values": {"surface_energy_J_per_m2": 2.63, "work_function_eV": 3.82, "tensile_surface_stress_averaged_over_directions_N_per_m": 2.1, "outer_atoms_move_out_from_slab_middle_A": {"Ta": -0.1}}, "structure": {"cell": {"a": 11.651, "b": 4.411, "c": 2.98}, "sites": [["Ti", "4c", 0.1885, 0.25, 0.1232], ["Ta", "4c", 0.4399, 0.25, 0.1385], ["N", "4c", 0.309, 0.25, 0.6349]], "relaxed_in": "r²SCAN", "starting_structure": "a calculated one from the Alexandria database", "slab": {"atoms": 36, "thickness_A": 12.4, "surface_cell": {"a": 2.98, "b": 12.46, "gamma": 90.0}}}, "ground_state": {"method": "r²SCAN", "program": "dft", "energy_above_hull_meV_per_atom": 55, "magnetic_order": "none"}, "run_times": {"this_property": ["The learned potential PET-OMat, first guess at the structure, which DFT may not use (12 atoms): 11 s on 4 vCPUs (AMD EPYC).", "The learned potential PET-OMat, screening and relaxations of candidate slabs, 3 runs (at most 112 atoms): from 42 s (1 face) to 4.3 min (15 faces) on 16 vCPUs (AMD EPYC), summing to 6.0 min.", "r²SCAN relaxation in a fixed cell, 4 runs (cell with vacuum): from 22 s (12 atoms, 117 k-points, 5 steps) to 88 s (36 atoms, 39 k-points, 7 steps) on 16 vCPUs (Intel Xeon), summing to 3.8 min.", "r²SCAN single point, 8 runs: from 21 s (12 atoms, 247 k-points, cell with vacuum) to 3.4 min (24 atoms, 130 k-points, cell with vacuum) on 16 vCPUs (Intel Xeon), summing to 7.6 min.", "Together these used 4.6 vCPU-hours.", "These runs were for 4 cuts of its faces together."]}}